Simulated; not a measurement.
{"formula": "AlSb2O6", "space_group": "P321", "property": "orbital make-up of the electronic states", "method": {"name": "r²SCAN, with Löwdin's projections of the states", "program": "our DFT code", "known_error": "In our tests on 61 crystals, our DFT code and VASP agreed within 0.05 eV on a centre and 1 point on a share nine times in ten, but another choice of orbitals often changes a share by 10 to 60% of itself, and typically moves a centre by 0.1 eV, or by 0.3 for an early metal's d and 0.7 for a metal's p."}, "notes": ["Our DFT code projects the states on free atoms' orbitals, made orthogonal by Löwdin's method, and our own script averages over energy, so counts and shares are approximate.", "A shell's centre is the mean energy of the middle 80% of its filled states, over all its element's atoms, and its marks are the means around their 10% and 90% points. Its count includes its share of the bonds, so a formally empty shell has one too.", "What a shell has below the lowest energy that is counted, as in the 2s bands of N, O and F, is left out, so its count can be short.", "Energies are from the Fermi level, and states are counted down to −12 eV, or −17 for Sb 5s. A shell may have gaps between its marks, so its centre is a mean and needn't be a level. Weight in a distant band can pull a mark far out, and the centre too.", "Densities of states are of both spins, and are converged to about 5%, except beside narrow peaks and in dips. Those at the Fermi level are averaged over about 0.1 eV, so beside a steep edge they take in its tail.", "The rest of the states lies in shells that aren't named, such as most elements' outer s, or in no orbital, as between the atoms.", "These states are calculated without spin–orbit coupling, which would split Sb 5p."], "caution": "The crystal's structure or ground state is in some doubt; see the notes after the results.", "values": {"filled_shells": {"Al 3p": {"electrons_per_atom": 0.6, "centre_eV": -6.4, "lower_mark_eV": -8.4, "upper_mark_eV": -4.6}, "Sb 5s": {"electrons_per_atom": 1.0, "centre_eV": -9.24, "lower_mark_eV": -11.8, "upper_mark_eV": -0.4}, "Sb 5p": {"electrons_per_atom": 1.2, "centre_eV": -7.2, "lower_mark_eV": -9.0, "upper_mark_eV": -5.2}, "O 2p": {"electrons_per_atom": 5.0, "centre_eV": -5.32, "lower_mark_eV": -8.7, "upper_mark_eV": -3.2}}, "states_at_the_fermi_level_per_eV_per_atom": 0.17, "mean_states_per_eV_per_atom_in_ranges_from_the_fermi_level": {"−1.5 to 0 eV": 0.072, "−0.3 to 0 eV": 0.2, "0 to 0.3 eV": 0.16, "0 to 1.5 eV": 0.078}, "shares_at_the_fermi_level_percent": {"O 2p": 47, "Sb 5s": 38, "Sb 5p": 4, "Al 3p": 1, "the rest": 10}, "states_at_the_fermi_level_per_eV_per_atom_of_its_element": {"Al 3p": 0.018, "Sb 5s": 0.29, "Sb 5p": 0.028, "O 2p": 0.12}}, "structure": {"cell": {"a": 8.619, "c": 4.657}, "sites": [["Al", "1a", 0, 0, 0], ["Al", "2d", "1/3", "2/3", 0.4929], ["Sb", "3e", 0.364, 0, 0], ["Sb", "3f", 0.698, 0, 0.5], ["O", "6g", 0.0981, 0.2101, 0.2282], ["O", "6g", 0.1216, 0.5871, 0.2732], ["O", "6g", 0.2229, 0.4507, 0.715]], "relaxed_in": "r²SCAN", "starting_structure": "a calculated one from the Alexandria database"}, "ground_state": {"method": "r²SCAN", "program": "our DFT code", "energy_above_hull_meV_per_atom": 110, "magnetic_order": "none"}, "notes_on_the_results": {"notes": ["Within 1.5 eV of the Fermi level the density of states, per eV and atom and averaged over about 0.1 eV, is highest (0.22) at +0.40 eV. It stays above half of that from −0.38 to +0.53 eV. Unaveraged, it is under 0.002, as in a gap or a very light band, from about +0.93 to +1.28 eV.", "The remaining notes are on the crystal's structure and ground state.", "The ground state's Fermi level lies about 2.2 eV above a gap of about 0.8 eV, with 3 electrons between them for every 27 atoms, and about 0.9 eV below a gap of about 0.3 eV, with 3 holes between them for every 27 atoms.", "By the formula's charges, its Sb has a partly filled s shell, so in the real crystal those ions may split into two valences and open a gap. In our tests BaBiO₃, SrBiO₃ and BiO₂ were metals with one Bi site, but had gaps in lower forms with two."]}, "run_times": {"this_property": ["Our DFT code, r²SCAN single point with density of states (27 atoms, 200 k-points, 1,134-point k-mesh for the density of states): 1.8 min on 16 vCPUs (Intel Xeon)."]}}